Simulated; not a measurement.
{"formula": "SnVO2", "space_group": "R-3m", "property": "surface energy and work function", "of": {"face": "(0 0 0 1)", "termination": "half a plane of Sn, with O at 2.29 Å beneath it as cut"}, "method": {"name": "r²SCAN on a slab", "program": "dft", "known_error": "In our r²SCAN tests on four faces of Fe and Ni, work functions were 0.25 to 1.0 eV too low, and Fe's mean surface energy matched measurement; other magnets' are untested."}, "notes": ["The slab was started in the crystal's magnetic order, and no other was tried at the face.", "The surface stress is rough: in our test on one face of a metal, it went from 0.8 to 1.9 N/m with the mesh and the thickness.", "The moments are sizes, for each element's outermost atoms, however deep those lie. Each is within a sphere whose radius is about 0.4 of its atom's shortest bond, so a change in that bond at the face changes the value by that alone.", "The cut leaves half of one plane on each side, and a face that ends in a whole plane can have very different values.", "The cut breaks 12.2 Sn–O (2.29 Å) bonds per nm², for the two new faces together.", "The slab's atoms weren't shaken in DFT, so any distortion that orders the orbitals at the face may have been missed. In our tests with a U on six faces whose ions have a choice of orbitals, shaking lowered two surface energies, by 12 and 23%.", "The slab is bare and stoichiometric. A learned potential (PET-OMat) chose its cut and starting positions, from which r²SCAN relaxed it. A reconstruction may have been missed, and no other thickness was tried.", "The values leave out spin–orbit coupling.", "The remaining notes are on the crystal's structure and ground state.", "Without a U, r²SCAN can turn an insulating oxide or halide with moments into a metal.", "r²SCAN can give a metal moments that are too large, or that the real one lacks, and can choose the wrong order."], "caution": "Some of these results are doubtful; see the notes after them.", "structure": {"cell": {"a": 3.074, "c": 19.841}, "sites": [["Sn", "3a", 0, 0, 0], ["V", "3b", 0, 0, 0.5], ["O", "6c", 0, 0, 0.1157]], "relaxed_in": "r²SCAN", "starting_structure": "a calculated one from the Alexandria database", "slab": {"atoms": 32, "thickness_A": 13.2, "surface_cell": {"a": 3.02, "b": 10.84, "gamma": 90.0}}}, "values": {"surface_energy_J_per_m2": 0.38, "work_function_eV": 3.69, "tensile_surface_stress_averaged_over_directions_N_per_m": 1.7, "outer_atoms_move_out_from_slab_middle_A": {"Sn": -0.16}, "moment_within_spheres_of_topmost_atoms_μB": {"V": 1.41}, "their_moment_within_spheres_in_the_crystal_μB": {"V": 1.5}}, "ground_state": {"method": "r²SCAN", "program": "dft", "energy_above_hull_meV_per_atom": 133, "magnetic_order": "antiferromagnetic", "kind_of_order_is_decided_in_this_method": false}, "notes_on_the_results": {"notes": ["The atoms of so soft a crystal can stay where the learned potential left them, with forces under the limit, so the outer atoms' moves are unsure.", "In r²SCAN+U (U = 1 eV on V) the crystal is a metal. Here it's relaxed and cut without the U, which our slabs keep only for closed shells, or for magnets with a clear gap. The slab's d or f electrons may still have settled in other orbitals than the crystal's, which isn't checked directly.", "The remaining notes are on the crystal's structure and ground state.", "The magnetic order is undecided, since the lowest states are too close to rank with confidence.", "In its magnetic order, a distortion strains the crystal by up to 2.0% and shifts atoms by up to 0.02 Å, which is averaged out in the structure that is given."]}, "run_times": {"this_property": ["The learned potential PET-OMat, first guess at the structure, which DFT may not use (8 atoms): 16 s on 4 vCPUs (Intel Xeon).", "The learned potential PET-OMat, screening and relaxations of candidate slabs, 3 runs (at most 96 atoms): from 28 s (1 face) to 2.5 min (12 faces) on 16 vCPUs (Intel Xeon), summing to 3.8 min.", "r²SCAN relaxation in a fixed cell, 4 runs (spin-polarised, cell with vacuum): from 2.0 min (24 atoms, 72 k-points, 6 steps) to 17 min (64 atoms, 18 k-points, 14 steps) on 16 vCPUs (AMD EPYC), summing to 29 min.", "r²SCAN single point, 8 runs (spin-polarised): from 21 s (8 atoms, 1,872 k-points) to 9.0 min (64 atoms, 40 k-points, cell with vacuum) on 16 vCPUs (AMD EPYC), summing to 22 min.", "Together these used 15 vCPU-hours.", "These runs were for 4 cuts of its faces together."]}}